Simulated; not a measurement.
{"formula": "Ba3Pt2In", "space_group": "P2_1/c", "property": "Bader charges", "method": {"name": "r²SCAN, with Bader's analysis of the density", "program": "our DFT code", "known_error": "In our tests on over 100 crystals, our DFT code's and VASP's mean charges of an element differed by 0.01 e in the median, and by about 0.3 e at most, in perchlorates, where our DFT code's match a calculation with all the electrons."}, "notes": ["Sites are numbered by element in the order of the structure's list, and are given only where an element's atoms differ by 0.05 e or more.", "A Bader charge is not an oxidation state: in a salt it's usually smaller, and in an alloy it also counts how the atoms share the space.", "Our own script averages the atoms' charges, and gives any maximum of the density on a bond between two like atoms of a non-metal or metalloid to those atoms.", "Electrons between the atoms, as in an electride, count as an atom's unless the density has a maximum there.", "The values leave out spin–orbit coupling."], "structure": {"cell": {"a": 9.635, "b": 8.981, "c": 12.527, "beta": 129.87}, "sites": [["Ba", "4e", 0.2115, 0.1898, 0.1524], ["Ba", "4e", 0.2367, 0.5159, 0.9565], ["Ba", "4e", 0.2555, 0.5289, 0.4019], ["Pt", "4e", -0.0136, 0.2236, 0.8148], ["Pt", "4e", 0.4651, 0.492, 0.2727], ["In", "4e", 0.3302, 0.7215, 0.7252]], "relaxed_in": "r²SCAN", "starting_structure": "a calculated one from the Alexandria database"}, "values": {"mean_charges_e": {"Ba": 1.15, "Pt": -1.65, "In": -0.13}, "charges_of_unlike_sites_e": {"Ba1": 1.18, "Ba2": 1.12, "Ba3": 1.13, "Pt1": -1.74, "Pt2": -1.57}, "mean_basin_volumes_Å3": {"Ba": 31.8, "Pt": 38.8, "In": 35.0}}, "ground_state": {"method": "r²SCAN", "program": "our DFT code", "energy_above_hull_meV_per_atom": 38, "magnetic_order": "none"}, "run_times": {"this_property": ["Our DFT code, r²SCAN single point with Bader charges (24 atoms, 120 k-points): 59 s on 16 vCPUs (Intel Xeon)."]}}